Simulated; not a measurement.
{"formula": "Cs2US4", "space_group": "I4/mmm", "property": "refractive index and optical absorption", "method": {"name": "r²SCAN with spin–orbit coupling, by independent particles, with the shift that would give HSE06's gap without the coupling, and without excitons, local fields or phonons", "program": "dft", "known_error": "In our tests it missed 15 measured gaps of compounds of Tl, Pb or Bi by 0.4 eV on average, mostly too low, and eight refractive indices were 4% too high."}, "notes": ["Each transition is smeared by 0.1 eV, which limits how well an onset is placed.", "The remaining notes are on the crystal's structure and ground state.", "The ground state's two gaps alone don't show whether spin–orbit coupling has inverted the bands.", "With spin–orbit coupling a gap in r²SCAN+rVV10 is usually too narrow, unless the bands are inverted, so it needn't be nearer the real one than the gap without."], "caution": "Some of these results are doubtful; see the notes after them.", "values": {"refractive_index_at_long_wavelengths": 2.62, "electronic_permittivity": 6.85, "refractive_index_at_589_nm": 2.63, "refractive_index_at_589_nm_by_polarisation": {"across c": 2.55, "along c": 2.83}, "birefringence_at_long_wavelengths": 0.329, "birefringence_at_589_nm": 0.278, "abbe_number": null, "onset_of_direct_absorption_at_1_per_μm_eV": 1.07, "onset_above_band_gap_eV": 0.03, "onset_of_direct_absorption_at_10_per_μm_eV": 1.39, "direct_absorption_at_589_nm_per_μm": 12, "efficiency_of_an_ideal_solar_cell_0.5_μm_thick_by_direct_absorption_percent": 31.2}, "structure": {"cell": {"a": 5.192, "c": 17.136}, "sites": [["Cs", "4e", 0, 0, 0.3507], ["U", "2a", 0, 0, 0], ["S", "4c", 0, 0.5, 0], ["S", "4e", 0, 0, 0.1428]], "relaxed_in": "r²SCAN+rVV10", "starting_structure": "a calculated one from the Alexandria database"}, "ground_state": {"method": "r²SCAN+rVV10", "program": "dft", "energy_above_hull_meV_per_atom": 0, "magnetic_order": "none"}, "notes_on_the_results": {"notes": ["Every transition is moved up by 0.66 eV, which without the coupling would make the least direct gap 1.40 eV, as in HSE06. The coupling narrows r²SCAN's least direct gap by 0.36 eV, to 0.38 eV, which the shift makes 1.04 eV. It narrows r²SCAN's band gap by 0.36 eV, and the same change turns the 1.40 eV in HSE06 into 1.04 eV.", "The absorption at 589 nm is rough: near that height above the edge, a sum on this k-mesh without the coupling is up to 30% off the converged absorption. The absorption that is given below without the coupling is the converged one.", "Some polarisation reaches 1 per μm at 1.06 eV, and at 1.39 eV all of them do, a spread of 0.33 eV. By axis, it is first reached at 1.06 eV across c and 1.39 eV along c.", "Up to 8 eV, the mean ε₂, smoothed by 0.1 eV, has peaks of 6.5 at 1.5 eV, 3.9 at 2.3 eV, 4.4 at 4.7 eV and 5.9 at 5.6 eV.", "Light of 589 nm lies above the direct gap, so the index there is the real part of a complex one, which we haven't tested and which can change fast with the wavelength. The mean index doesn't rise from 656 nm to 486, where it is 2.23 and 2.23, so it has no Abbe number.", "Sunlight (AM1.5G) offers 45.9 mA/cm² above the band gap of 1.04 eV, of which a film 500 nm thick on a mirror, with no reflection at its front, absorbs 45.0. With only the radiative loss of a perfect absorber with that gap, a film's efficiency would be 31.2%. That is as uncertain as the absorption near the edge.", "Without the coupling, by the same functional and shift, absorption would reach 1 per μm at 1.40 eV, which is at its band gap of 1.40 eV; the spread between polarisations would be 0.70 eV; at 589 nm the absorption would be 15 per μm and the index 1.98; a film's efficiency would be 33.1%.", "With an empty 5f shell, the real absorption can begin far under HSE06's gap. UO₃'s begins about 1 eV under it (Wei et al., Chem. Sci. 16, 6744, 2025), and uranyl salts absorb from 2.5 eV (Skrodzki et al., Sci. Rep. 8, 11629, 2018), though our HSE06 gives UO₂F₂ a gap of 5.0 eV. The shift exceeds the unshifted direct gap with the coupling, so the strength of the absorption near the edge is uncertain. r²SCAN misplaces the f levels of uranium, so the transitions from or to them are unreliable.", "The remaining notes are on the crystal's structure and ground state.", "At its size, the gap in r²SCAN+rVV10 is typically 20 to 40% too narrow, by our tests, and can be under half the real one."]}, "run_times": {"this_property": ["r²SCAN single point, 2 runs (7 atoms): 5 s (36 k-points) and 7 s (147 k-points) on 4 vCPUs (Intel Xeon).", "r²SCAN single point with band energies, 2 runs (7 atoms, 100 k-points): 5 s (bands at 4 k-points) and 9 s (bands at 61 k-points) on 4 vCPUs (Intel Xeon).", "HSE06 single point with band energies (7 atoms, 64 k-points, bands at 2 k-points): 11 min on 16 vCPUs (Intel Xeon).", "r²SCAN+SOC single point with band energies (7 atoms, 64 k-points, with a search for the band edges over many further k-points): 16 s on 16 vCPUs (Intel Xeon).", "r²SCAN+SOC ground state and band symmetries (7 atoms, 6×6×6 k-mesh): 45 s on 16 vCPUs (Intel Xeon).", "r²SCAN+SOC single point with independent-particle optics (7 atoms, 147 k-points, 9,408-point k-mesh for the optics, 106 empty bands): 19 min on 32 vCPUs (Intel Xeon).", "r²SCAN single point with independent-particle optics (7 atoms, 147 k-points, 9,408-point k-mesh for the optics, 81 bands): 75 s on 16 vCPUs (Intel Xeon).", "r²SCAN single point with independent-particle optics (7 atoms, 147 k-points, 81 bands, k·p interpolation between the k-points): 42 s on 4 vCPUs (Intel Xeon).", "Together these used 14 vCPU-hours."]}}